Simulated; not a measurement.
{"material": "amorphous SiO₂/largely crystalline HfO₂ with an oxide layer of 75% Nd and 25% In", "family": "dipole layers between amorphous silica and largely crystalline hafnia", "design": {"dopant": "In", "codopant": "Nd", "share": 75}, "added_cations_1e14_per_cm2": {"In": 1.81, "Nd": 5.44}, "method": "Learned potentials made this structure. NEP89 quenched the two films, and PET-MAD relaxed them, and then, with every mass set to 25 u, melted the middle of the stack at 5000 K, held it at 3200 K for 4.5 ps, cooled it to 1400 K in 9 ps and then to 100 K, and relaxed it. r²SCAN in our DFT code at 500 eV (PAW, Γ point, dipole correction) then relaxed it for up to 12 steps, towards 0.12 eV/Å. Atoms tagged 0 stayed where the potentials put them, and those tagged 2 moved as one body. The undoped stacks' and crystalline oxides' values were calculated beforehand in our DFT code, with the same PAW files. A threshold shift is the vacuum step of a blank, which is the same stack with a layer of HfO₂, less this stack's. The learned potential is poor for open 4f shells, so it melted La in place of Nd, and only the DFT relaxation tells the two apart. There Nd is trivalent, with its 4f electrons held in the core, so their levels are left out of the gap.", "check_against_measurements": "This method missed its check: for six elements, differences between mean shifts were 0.32 V off, where 0.25 was allowed and predicting no change gives 0.44. That supports a large change's direction, and not its size. The other quantities are unchecked. No measured shift was compared for In. No measured shift was compared for Nd.", "limits": "There is no silicon channel, gate metal or fixed charge, and the layer was put at the interface by hand. The potentials have no explicit long-range electrostatics. PET-MAD's energies favour large dipoles more than r²SCAN's do, so it probably exaggerates differences between layers. The slab's free faces can set its gap. The melt's height is fixed by an assumed volume for each oxide, which the added thickness mostly repeats.", "note": "This is one small glass. Its step scatters from glass to glass by 0.6 to 1.2 V, depending on the layer, so only the mean of many is a prediction. A state's shares are as our DFT code divides it among the atoms, and another division would give other shares.", "caution": "Some of these results are doubtful; see the notes after them.", "zero_of_the_shifts": "The blank only adds HfO₂ to HfO₂, which should shift nothing, yet its vacuum step lies 0.26 ± 0.05 V from that of the stack with no layer, for an unknown cause. So the zero of these shifts is unsure by about that much, and those from the blank were mostly more negative than the measured ones.", "threshold_shift_of_all_cells_V": {"mean": -0.506, "standard_error": 0.07, "cells": 128, "mean_from_the_stack_with_no_layer": -0.242}, "r2SCAN": {"vacuum_step_hafnia_less_silica_eV": -1.084, "slab_gap_eV": 3.828, "highest_filled_state_shares": {"O": 0.95, "Si": 0.0, "Hf": 0.03, "Nd": 0.02, "In": 0.0}, "lowest_empty_state_shares": {"O": 0.59, "Si": 0.01, "Hf": 0.06, "Nd": 0.07, "In": 0.27}, "threshold_shift_V": -0.745, "largest_force_left_eV_per_angstrom": 0.083, "dopants": {"In": {"effective_coordination_number": 4.33, "oxygen_bond_angstrom": 2.098, "share_of_its_oxygens_on_Si": 0.12, "share_of_its_oxygens_on_Hf": 0.62}, "Nd": {"effective_coordination_number": 5.49, "oxygen_bond_angstrom": 2.398, "share_of_its_oxygens_on_Si": 0.36, "share_of_its_oxygens_on_Hf": 0.57}}, "Si_O_Si_bridges": 44, "oxygens_on_one_Si": 8, "O_O_bonds": 0}, "structure_from_the_learned_potentials": {"cell_angstrom": [10.5, 10.5, 29.0], "elements": "O O Si O O Si O O O O Si Si O Si O O Si Si Si O Si O O O Si Si O O O O Si Si O O O O Si O O O O O Si O Si Si O Si O O O O Si O O O O O O O O Si O Si Si Si O O Si O O O O O Hf O O O O O O Hf Hf Hf Hf O Hf Hf O O O O O O O Hf O Hf O O O O O O Hf O Hf Hf O O Hf O Hf O O O O O Hf Hf Hf O O Hf O O O Hf O O O Hf Hf O O Hf O O O O Hf Hf O O O O Nd O In Nd O O O O O Nd O O O O Nd Nd Nd In", "tags": "10011100110111100111001010010100011010000001010000110001011001111111010121122121211112211111222221211221122211222122111111112222111221221211222211111111111111111111", "positions_angstrom": [[0.873, 5.917, 11.595], [4.109, 6.675, 7.187], [1.584, 4.051, 7.71], [9.01, 9.72, 12.283], [6.881, 4.908, 11.081], [1.142, 4.371, 11.956], [2.352, 7.379, 5.433], [8.678, 5.124, 7.327], [2.845, 2.064, 9.698], [8.785, 3.482, 9.421], [1.629, 8.667, 6.154], [7.548, 4.38, 12.48], [0.58, 8.01, 13.214], [1.993, 8.715, 9.306], [6.78, 2.947, 16.374], [1.655, 8.47, 7.78], [7.398, 9.168, 8.243], [4.103, 7.641, 10.986], [8.259, 10.391, 11.071], [2.657, 3.906, 11.649], [3.836, 0.393, 6.012], [2.869, 3.189, 7.242], [2.902, 7.653, 12.101], [0.127, 3.354, 7.546], [1.033, 3.308, 14.823], [7.943, 5.652, 5.963], [7.91, 9.407, 5.143], [0.958, 8.219, 10.443], [6.96, 10.434, 7.323], [3.454, 8.052, 9.585], [5.672, 6.67, 7.606], [6.789, 10.482, 5.702], [5.194, 10.15, 5.462], [2.177, 10.292, 9.432], [5.215, 8.656, 11.593], [5.534, 3.272, 6.368], [1.246, 7.475, 11.873], [0.074, 8.82, 5.666], [6.182, 8.06, 8.302], [6.534, 6.389, 6.275], [7.602, 4.289, 5.09], [2.514, 9.981, 5.76], [3.943, 3.288, 6.012], [4.682, 0.288, 10.166], [9.007, 8.393, 5.869], [5.275, 10.324, 11.601], [3.984, 0.674, 7.617], [2.973, 6.073, 6.181], [8.116, 2.613, 6.993], [3.692, 1.853, 5.258], [0.154, 3.313, 11.244], [2.015, 4.426, 9.247], [9.042, 3.619, 7.841], [3.614, 4.779, 5.358], [7.008, 1.477, 5.058], [4.714, 6.188, 10.865], [8.846, 6.849, 5.316], [1.043, 4.355, 13.568], [8.204, 2.949, 12.016], [8.65, 8.45, 7.467], [5.913, 5.393, 8.574], [3.475, 0.703, 9.167], [9.169, 1.135, 10.503], [9.219, 2.716, 10.781], [3.084, 3.565, 10.133], [5.612, 5.063, 10.133], [8.61, 5.392, 13.071], [4.681, 3.754, 10.032], [7.038, 2.917, 5.827], [7.826, 9.539, 9.743], [1.665, 5.462, 6.932], [4.618, 0.199, 13.014], [0.345, 6.006, 23.936], [2.271, 3.653, 15.837], [2.594, 4.099, 19.871], [7.985, 7.747, 21.927], [5.265, 0.751, 22.122], [6.642, 6.08, 20.088], [8.03, 2.495, 23.882], [3.537, 7.152, 17.992], [0.34, 2.506, 23.941], [10.291, 9.605, 17.972], [2.55, 7.583, 19.738], [10.32, 6.207, 18.474], [5.222, 5.903, 18.593], [0.338, 9.508, 23.942], [6.738, 4.246, 23.509], [7.661, 7.834, 19.829], [3.024, 9.829, 15.769], [9.102, 4.571, 18.181], [5.028, 5.508, 16.489], [6.312, 7.593, 18.072], [7.985, 4.244, 21.924], [8.03, 9.492, 23.888], [5.264, 4.251, 22.119], [1.487, 7.757, 23.513], [0.015, 0.754, 22.125], [2.386, 0.972, 19.837], [2.735, 7.762, 21.926], [8.503, 2.456, 20.043], [0.958, 8.018, 18.627], [7.985, 0.743, 21.929], [5.264, 7.754, 22.121], [1.312, 2.682, 19.609], [2.867, 5.589, 16.462], [0.013, 7.756, 22.126], [4.149, 2.502, 22.408], [6.736, 7.747, 23.512], [8.561, 0.17, 18.023], [6.228, 4.071, 18.699], [1.485, 0.756, 23.516], [8.034, 5.991, 23.882], [9.401, 2.501, 22.411], [3.933, 6.014, 20.269], [5.588, 2.5, 23.936], [2.781, 9.508, 23.887], [2.978, 6.666, 14.898], [0.808, 0.0, 19.384], [7.91, 4.409, 19.796], [7.693, 0.534, 19.812], [2.53, 1.153, 16.109], [3.901, 2.526, 20.325], [9.008, 9.461, 20.308], [5.107, 2.632, 17.694], [2.736, 4.254, 21.923], [2.786, 6.006, 23.877], [2.783, 2.509, 23.885], [9.403, 6.0, 22.41], [6.423, 9.435, 19.912], [8.465, 1.025, 15.026], [1.391, 5.754, 19.685], [9.399, 9.503, 22.414], [6.734, 0.746, 23.514], [5.999, 9.27, 15.712], [5.592, 6.0, 23.933], [4.153, 6.003, 22.405], [9.186, 6.07, 20.297], [0.015, 4.251, 22.125], [3.652, 4.262, 18.156], [8.937, 7.77, 18.202], [1.49, 4.254, 23.511], [4.148, 9.504, 22.412], [5.588, 9.499, 23.94], [2.736, 0.76, 21.93], [6.09, 1.177, 18.575], [10.101, 3.641, 15.455], [9.069, 2.317, 17.021], [0.591, 0.576, 16.743], [6.646, 4.827, 15.456], [4.122, 8.521, 14.334], [6.442, 3.91, 13.605], [7.966, 6.327, 15.643], [6.797, 0.398, 11.692], [4.49, 1.832, 15.895], [9.646, 8.73, 15.871], [4.931, 9.595, 17.978], [1.35, 1.755, 14.439], [0.874, 5.939, 16.769], [3.466, 9.442, 19.999], [3.329, 1.167, 18.035], [10.182, 10.256, 14.199], [10.061, 6.279, 14.632], [6.376, 1.414, 14.398], [7.662, 8.217, 16.404]]}, "structure_after_r2SCAN": {"cell_angstrom": [10.5, 10.5, 29.0], "elements": "O O Si O O Si O O O O Si Si O Si O O Si Si Si O Si O O O Si Si O O O O Si Si O O O O Si O O O O O Si O Si Si O Si O O O O Si O O O O O O O O Si O Si Si Si O O Si O O O O O Hf O O O O O O Hf Hf Hf Hf O Hf Hf O O O O O O O Hf O Hf O O O O O O Hf O Hf Hf O O Hf O Hf O O O O O Hf Hf Hf O O Hf O O O Hf O O O Hf Hf O O Hf O O O O Hf Hf O O O O Nd O In Nd O O O O O Nd O O O O Nd Nd Nd In", "tags": "10011100110111100111001010010100011010000001010000110001011001111111010121122121211112211111222221211221122211222122111111112222111221221211222211111111111111111111", "positions_angstrom": [[0.844, 5.893, 11.488], [4.109, 6.675, 7.187], [1.584, 4.051, 7.71], [8.987, 9.663, 12.242], [6.812, 4.858, 11.063], [1.062, 4.368, 11.947], [2.352, 7.379, 5.433], [8.678, 5.124, 7.327], [2.824, 2.045, 9.716], [8.762, 3.475, 9.412], [1.629, 8.667, 6.154], [7.479, 4.345, 12.458], [0.461, 7.936, 13.172], [1.962, 8.72, 9.307], [6.466, 2.762, 16.281], [1.655, 8.47, 7.78], [7.398, 9.168, 8.243], [4.05, 7.614, 10.976], [8.234, 10.375, 11.066], [2.585, 3.876, 11.688], [3.836, 0.393, 6.012], [2.869, 3.189, 7.242], [2.826, 7.637, 12.076], [0.127, 3.354, 7.546], [0.588, 3.286, 14.712], [7.943, 5.652, 5.963], [7.91, 9.407, 5.143], [0.901, 8.223, 10.418], [6.96, 10.434, 7.323], [3.416, 8.047, 9.58], [5.672, 6.67, 7.606], [6.789, 10.482, 5.702], [5.194, 10.15, 5.462], [2.153, 10.294, 9.434], [5.171, 8.616, 11.58], [5.534, 3.272, 6.368], [1.16, 7.444, 11.833], [0.074, 8.82, 5.666], [6.182, 8.06, 8.302], [6.534, 6.389, 6.275], [7.602, 4.289, 5.09], [2.514, 9.981, 5.76], [3.943, 3.288, 6.012], [4.678, 0.25, 10.131], [9.007, 8.393, 5.869], [5.25, 10.276, 11.566], [3.984, 0.674, 7.617], [2.973, 6.073, 6.181], [8.116, 2.613, 6.993], [3.692, 1.853, 5.258], [0.12, 3.278, 11.226], [1.997, 4.412, 9.252], [9.042, 3.619, 7.841], [3.614, 4.779, 5.358], [7.008, 1.477, 5.058], [4.647, 6.162, 10.844], [8.846, 6.849, 5.316], [0.822, 4.421, 13.55], [8.166, 2.931, 12.003], [8.65, 8.45, 7.467], [5.913, 5.393, 8.574], [3.458, 0.695, 9.164], [9.128, 1.12, 10.49], [9.18, 2.699, 10.771], [3.033, 3.546, 10.168], [5.56, 5.046, 10.117], [8.51, 5.416, 12.976], [4.622, 3.745, 10.03], [7.038, 2.917, 5.827], [7.808, 9.526, 9.74], [1.665, 5.462, 6.932], [4.536, 0.175, 12.943], [-0.232, 5.798, 23.792], [1.838, 3.47, 15.769], [2.1, 3.89, 19.704], [7.408, 7.54, 21.784], [4.688, 0.544, 21.979], [6.187, 5.858, 19.981], [7.452, 2.288, 23.738], [3.113, 6.935, 17.864], [-0.237, 2.299, 23.798], [9.882, 9.452, 17.817], [2.07, 7.375, 19.585], [9.872, 6.018, 18.274], [4.792, 5.68, 18.512], [-0.239, 9.301, 23.799], [6.16, 4.039, 23.365], [7.21, 7.618, 19.681], [2.219, 9.923, 15.071], [8.657, 4.364, 18.002], [4.7, 5.154, 16.428], [5.878, 7.379, 17.97], [7.408, 4.037, 21.78], [7.452, 9.285, 23.744], [4.687, 4.044, 21.975], [0.91, 7.55, 23.37], [-0.562, 0.546, 21.982], [1.949, 0.762, 19.642], [2.158, 7.556, 21.783], [8.098, 2.26, 19.965], [0.516, 7.831, 18.449], [7.408, 0.536, 21.786], [4.687, 7.547, 21.977], [0.881, 2.461, 19.292], [2.538, 5.466, 16.335], [-0.564, 7.549, 21.983], [3.572, 2.295, 22.264], [6.159, 7.54, 23.368], [8.161, 0.025, 17.876], [5.807, 3.842, 18.61], [0.908, 0.549, 23.373], [7.457, 5.784, 23.738], [8.823, 2.294, 22.267], [3.431, 5.802, 20.136], [5.011, 2.292, 23.792], [2.204, 9.301, 23.743], [2.801, 6.617, 14.862], [0.353, -0.217, 19.287], [7.489, 4.198, 19.647], [7.263, 0.365, 19.66], [2.121, 1.162, 15.913], [3.373, 2.315, 20.192], [8.515, 9.261, 20.17], [4.726, 2.467, 17.514], [2.159, 4.047, 21.779], [2.209, 5.799, 23.734], [2.206, 2.302, 23.741], [8.825, 5.793, 22.266], [5.982, 9.254, 19.778], [8.172, 0.88, 14.904], [0.901, 5.554, 19.508], [8.821, 9.296, 22.27], [6.157, 0.539, 23.37], [5.504, 9.11, 15.723], [5.015, 5.793, 23.789], [3.576, 5.796, 22.261], [8.711, 5.892, 20.121], [-0.563, 4.044, 21.981], [3.233, 4.051, 18.04], [8.503, 7.613, 18.053], [0.913, 4.047, 23.368], [3.571, 9.296, 22.268], [5.01, 9.292, 23.796], [2.158, 0.553, 21.786], [5.66, 0.992, 18.44], [9.649, 3.63, 15.3], [8.751, 2.121, 16.815], [0.177, 0.5, 16.638], [6.455, 4.706, 15.482], [3.748, 8.602, 14.235], [6.371, 3.84, 13.572], [7.673, 6.285, 15.522], [6.762, 0.367, 11.692], [4.12, 1.699, 15.703], [9.311, 8.583, 15.748], [4.561, 9.419, 18.005], [0.834, 1.745, 14.266], [0.512, 5.799, 16.598], [3.014, 9.226, 19.867], [2.939, 0.859, 17.827], [10.032, 10.152, 14.193], [9.802, 6.328, 14.562], [6.129, 1.463, 14.26], [7.256, 8.136, 16.297]]}, "notes_on_the_results": {"known_limit": "Where our DFT code holds a lanthanide's 4f shell in the core, it uses pslibrary's PAW files with an added f projector. That projector was set by agreement with VASP, so a repeat in VASP isn't wholly independent. "}, "run_times": ["melt and quench of 2 cells with the learned potential PET-MAD, 64 runs (164 atoms): 2,383 to 6,488 s each on 4 vCPUs (AMD EPYC, Intel Xeon).", "r²SCAN relaxation in our DFT code, 128 runs (164 atoms): 178 to 1,226 s each on 16 vCPUs (AMD EPYC, Intel Xeon).", "HSE06 single point in our DFT code, 4 runs (164 atoms): 500 to 1,017 s each on 16 vCPUs (AMD EPYC, Intel Xeon)."]}